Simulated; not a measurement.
{"formula": "Y2CrVO8", "space_group": "F222", "property": "relaxed structure and formation energy", "method": {"name": "r²SCAN+U (U = 1 eV on Cr and 1 eV on V)", "program": "dft", "known_error": "On oxides and halides with a U in our tests, it missed measured formation enthalpies by 0.03 eV per atom and volumes by 1% on average. Its competing phases and elements may have used any of our builds. Put on one zero, their energies agreed within 0.13 meV per atom in nine of ten, but about one magnetic run in fifty ended in another state."}, "notes": ["A learned potential took the relaxation's first steps, and DFT finished it. No distortion of lower symmetry was looked for, except any that an order of spins or orbitals brings, so the crystal may be unstable against one.", "The hull is built from a list of measured and predicted phases of these elements, in the same method. Most of those were relaxed by a learned potential and then loosely by DFT, which in a few left the potential's cell as it was.", "The energies of the metals with a U, and of O₂, F₂ and Cl₂, each have a shift that is fitted to measured formation enthalpies.", "A label such as Y1 counts that element's sites, in the structure's order.", "The formation energy is relative to hcp Y (ferromagnetic in r²SCAN, unlike the real metal; the moments lower that metal by about 40 meV per Y atom), Cr's fitted energy, V's fitted energy and O₂'s fitted energy.", "Our list of phases has no other structure of this formula, so none was compared.", "r²SCAN+U can choose the wrong magnetic order, or give one to a crystal that really has none.", "With a U, an order of the d orbitals can distort a crystal far more than it really does."], "caution": "Some of these results are doubtful; see the notes after them.", "values": {"formation_energy_eV_per_atom": -3.006, "energy_above_hull_meV_per_atom": 1, "band_gap_eV": 0.45, "gap_is_direct": false, "least_direct_gap_eV": 0.74, "density_g_per_cm3": 4.27, "volume_Å3_per_atom": 13.24, "magnetic_order": "ferromagnetic", "kind_of_order_is_decided_in_this_method": false, "net_moment_μB_per_formula_unit": 1.0, "dimensions_of_bonding": 3, "is_polar": false, "nearest_neighbours_Å": {"Cr–O": 1.69, "V–O": 1.71, "Y–O": 2.3}, "neighbours": {"Y1": "8 O (4 at 2.30 and 4 at 2.43 Å)", "Y2": "8 O (4 at 2.31 and 4 at 2.42 Å)", "Cr": "4 O at 1.69 Å [CrO₄ tetrahedron, angles 100 to 117°]", "V": "4 O at 1.71 Å [VO₄ tetrahedron, angles 100 to 115°]", "O1": "1 V at 1.71 Å and 2 Y at 2.30 and 2.42 Å", "O2": "1 Cr at 1.69 Å and 2 Y at 2.31 and 2.43 Å"}, "shortest_distances_of_other_pairs_Å": {"Y–Cr": 3.13, "Y–V": 3.13, "Y–Y": 3.89, "Cr–V": 3.89}, "lowest_mixture_of_other_formulas": [{"formula": "YCrO4", "space_group": "I4_1/amd", "share_of_atoms": 0.5, "formation_energy_eV_per_atom": -2.792, "structure_is_from": "the Materials Project"}, {"formula": "YVO4", "space_group": "I4_1/amd", "share_of_atoms": 0.5, "formation_energy_eV_per_atom": -3.222, "structure_is_from": "the Materials Project"}], "energy_above_that_mixture_meV_per_atom": 1}, "structure": {"cell": {"a": 6.266, "b": 10.028, "c": 10.113}, "sites": [["Y", "4a", 0, 0, 0], ["Y", "4c", 0.25, 0.25, 0.25], ["Cr", "4b", 0, 0, 0.5], ["V", "4d", 0.25, 0.25, 0.75], ["O", "16k", 0.0752, 0.1568, 0.8407], ["O", "16k", 0.1731, 0.0953, 0.4125]], "relaxed_in": "r²SCAN+U (U = 1 eV on Cr and 1 eV on V)", "before_relaxation": {"source": "a calculated one, made by putting other elements into a structure from the Materials Project or the Crystallography Open Database and relaxing it with the learned potential PET-OMat", "space_group": "I-4m2", "cell": {"a": 7.192, "c": 6.331}, "sites": [["Y", "2a", 0, 0, 0], ["Y", "2c", 0, 0.5, 0.25], ["Cr", "2b", 0, 0, 0.5], ["V", "2d", 0, 0.5, 0.75], ["O", "8i", 0.1826, 0, 0.6756], ["O", "8i", 0.3154, 0, 0.0728]]}}, "notes_on_the_results": {"notes": ["The crystal's relaxation began in space group I-4m2 with 12 atoms in the primitive cell, and didn't keep that symmetry.", "Through its 8 O, Y1 shares edges with 4 Y and 2 Cr, and corners with 4 V. Through its 8 O, Y2 shares edges with 4 Y and 2 V, and corners with 4 Cr. Through its 4 O, Cr shares edges with 2 Y, and corners with 4 Y. Through its 4 O, V shares edges with 2 Y, and corners with 4 Y.", "The magnetic order is undecided, since the lowest states are too close to rank with confidence.", "The gap depends on the order: in r²SCAN+U and on the same k-points, another state, with opposed spins and no net moment, has a gap that is 0.15 eV wider.", "Occupations of the d shells' natural orbitals, out of 1 for each spin, with U = 1 eV on Cr and 1 eV on V: Cr, majority 0.97, 0.43, 0.42, 0.41, 0.38 and minority 0.38, 0.37, 0.36, 0.33, 0.25; V, 0.36 × 2, 0.34, 0.30, 0.28 in both spins.", "The electrons with a U may settle in several states, and this is the lowest that a search found in this cell. The orbitals with a U have less symmetry than the starting structure, and the atoms were free to follow.", "The band gap is indirect, from a point near k = (0.42, 1, 0) to Γ. Both edges of the gap belong to the majority spin. The least direct gap within one spin lies at a point near k = (0, 0.52, 0). Here k is in the reciprocal axes of the conventional cell.", "In our tests on oxides of tetravalent or pentavalent Cr, so narrow a gap in r²SCAN with a U was typically a quarter of HSE06's. So it may be several times too narrow, though the only one that we could set against measurement was too wide."]}, "run_times": {"relaxation_and_ground_state": ["r²SCAN+U single point, 14 runs: from 8 s (12 atoms, 4×4×4 k-mesh, spin-polarised) to 50 s (12 atoms, 256 k-points, spin-polarised) on 4 vCPUs (AMD EPYC), summing to 4.9 min.", "r²SCAN+U single point, 8 runs (spin-polarised): from 19 s (24 atoms, 60 k-points, light settings) to 44 s (48 atoms, 32 k-points, light settings) on 16 vCPUs (AMD EPYC), summing to 3.5 min.", "r²SCAN+U search for the lowest filling of the orbitals, 3 runs (12 atoms, 3×3×3 k-mesh, spin-polarised, light settings): 11 to 47 s each on 4 vCPUs (AMD EPYC), summing to 74 s.", "r²SCAN+U relaxation, 6 runs (spin-polarised): from 12 s (12 atoms, 256 k-points, 2 steps) to 1.7 min (48 atoms, 64 k-points, 2 steps) on 16 vCPUs, summing to 3.0 min.", "r²SCAN+U single point with band energies, 2 runs (12 atoms, 256 k-points, spin-polarised): 18 s (bands at 32 k-points) and 28 s (bands at 150 k-points) on 16 vCPUs (AMD EPYC).", "Together these used 2.3 vCPU-hours."]}}